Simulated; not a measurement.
{"formula": "Sr2Ir3PtGe4", "space_group": "P-4m2", "property": "electric field gradients and quadrupole couplings", "method": {"name": "r²SCAN", "program": "dft", "known_error": "These runs use's own PAW data, which differ from the ground state's."}, "notes": ["The gradients are for atoms at rest. Vzz is the tensor's principal value of largest size. A coupling is the size of eQVzz/h, for the isotope's tabulated quadrupole moment Q (Stone, IAEA, INDC(NDS)-0833, 2021). A site's number counts its element's sites in the structure's order.", "Spin–orbit coupling is left out, which can move the gradients at and beside Ir and Pt. In our tests it moved some heavy elements' by next to nothing, and Bi's in Bi₂Se₃ by over half.", "We haven't compared a gradient at Pt with measurement, so the known error doesn't cover it."], "caution": "Some of these results are doubtful; see the notes after them.", "structure": {"cell": {"a": 4.269, "c": 10.386}, "sites": [["Sr", "2g", 0, 0.5, 0.2542], ["Ir", "1a", 0, 0, 0], ["Ir", "2g", 0, 0.5, 0.6249], ["Pt", "1b", 0.5, 0.5, 0], ["Ge", "1c", 0.5, 0.5, 0.5], ["Ge", "1d", 0, 0, 0.5], ["Ge", "2g", 0, 0.5, 0.8669]], "relaxed_in": "r²SCAN", "starting_structure": "a calculated one from the Alexandria database"}, "values": {"sites": {"Sr": {"Vzz_1e21_V_per_m2": 2.38, "asymmetry": 0.23, "isotope": "87Sr", "quadrupole_coupling_size_MHz": 17.5, "highest_NQR_line_MHz": 2.91}, "Ir1": {"Vzz_1e21_V_per_m2": -1.04, "asymmetry": 0.0, "Vzz_axis": "along c", "isotope": "191Ir", "quadrupole_coupling_size_MHz": 20.6, "highest_NQR_line_MHz": 10.3}, "Ir2": {"Vzz_1e21_V_per_m2": -10.9, "asymmetry": 0.08, "Vzz_axis": "along c (towards a neighbouring Ge)", "isotope": "191Ir", "quadrupole_coupling_size_MHz": 215, "highest_NQR_line_MHz": 108}, "Pt": {"Vzz_1e21_V_per_m2": 6.64, "asymmetry": 0.0}, "Ge1": {"Vzz_1e21_V_per_m2": -6.47, "asymmetry": 0.0, "isotope": "73Ge", "quadrupole_coupling_size_MHz": 30.7, "highest_NQR_line_MHz": 5.11}, "Ge2": {"Vzz_1e21_V_per_m2": -6.64, "asymmetry": 0.0, "isotope": "73Ge", "quadrupole_coupling_size_MHz": 31.5, "highest_NQR_line_MHz": 5.25}, "Ge3": {"Vzz_1e21_V_per_m2": -5.71, "asymmetry": 0.68, "isotope": "73Ge", "quadrupole_coupling_size_MHz": 27.1, "highest_NQR_line_MHz": 4.34}}}, "ground_state": {"method": "r²SCAN", "program": "dft", "energy_above_hull_meV_per_atom": 78, "magnetic_order": "none"}, "notes_on_the_results": {"notes": ["At Ir1, a coarser mesh of k-points changes the gradient by 8%.", "By Löwdin's projections in the DFT code, Ir1's d orbitals hold 8.09 electrons, and dxy + dx²−y² − (dxz + dyz)/2 − dz² is −0.19, with z along the axis of Vzz; Ir2's d orbitals hold 8.15 electrons, and dxy + dx²−y² − (dxz + dyz)/2 − dz² is −0.01, with z along the axis of Vzz. These counts move charge from anions to cations, so they compare only between sites with like neighbours, and to about 0.03 electron. A positive imbalance makes Vzz more positive, but uneven p orbitals, which aren't counted, often outweigh it.", "The gradient at Pt is what is left of large parts that cancel.", "The gradient at Ir1 and Ir2 is less sure than the known error says.", "At Sr, Pt, Ge1, Ge2 and Ge3, a coarser mesh of k-points may change the gradient by up to a quarter, or by 0.04 × 10²¹ V/m² where it is small."]}, "run_times": {"this_property": ["r²SCAN single point with electric field gradients (10 atoms, 2,250 k-points): 2.9 min on 4 vCPUs (Intel Xeon).", "r²SCAN single point with electric field gradients on a coarser k-mesh as a check (10 atoms, 968 k-points): 44 s on 4 vCPUs (Intel Xeon).", "r²SCAN single point (10 atoms, 486 k-points): 68 s on 4 vCPUs (Intel Xeon).", "Together these used 19 vCPU-minutes."]}}